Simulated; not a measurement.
{"formula": "RbTmO2", "space_group": "R-3m", "property": "point defect", "of": {"defect": "interstitial H"}, "method": {"name": "DD-RSH-CAM supercell at one k-point, with the atoms held where r²SCAN left them after a search in PBEsol, and corrected for its size", "program": "VASP 6.6.1, with our DFT code for the band gap and the permittivities, and pydefect 0.10.1 for the correction", "known_error": "Hydrogen's levels were 0.13 eV from measured ones on average in eight semiconductors, though in wide gaps it came out deep where a shallow state is also seen."}, "notes": ["Charges from +1 to −1 were calculated, in a supercell of 48 atoms whose images lie 9.6 Å apart. There, at one mean-value k-point, away from Γ, VASP relaxed ten defect structures with PBEsol, and then, with r²SCAN, the best at each charge that the defect held. A relaxation stops, often at its first step in the second functional, once it is predicted to gain under 4 meV more in the first or 8 meV in the second, and that gain is counted. One that runs out of steps may have up to 50 meV left. The size correction (after Kumagai and Oba) uses a static permittivity of 9.8 to 15.9 by axis.", "Only its likeliest places were calculated, so a lower one may have been missed. Only the nearest neighbours are listed, so longer bonds may be left out.", "In our tests on nine oxides of Zn, Cd or main-group metals, DD-RSH-CAM's gap was always wider than the measured one, by 0.7 eV on average. So this gap may be too wide, and levels may lie nearer one edge or both than is given.", "The remaining notes are on the crystal's structure and ground state.", "Tm is calculated as trivalent, with its 4f electrons held in the core, so their moment and levels are left out. Its PAW file is pslibrary's, regenerated with an added f projector that was set by agreement with VASP.", "Tm's empty 4f level may really lie below the conduction band, and narrow the gap.", "The gap in r²SCAN is usually too narrow, unless a real 4f level lies inside it."], "caution": "Some of these results are doubtful; see the notes after them.", "structure": {"cell": {"a": 3.413, "c": 19.455}, "sites": [["Rb", "3a", 0, 0, 0], ["Tm", "3b", 0, 0, 0.5], ["O", "6c", 0, 0, 0.2244]], "relaxed_in": "r²SCAN", "starting_structure": "a measured one from the Crystallography Open Database"}, "values": {"host_band_gap_eV": 6.8, "stable_charges": [1, -1], "transition_levels": [{"charges": "+1/-1", "above_valence_band_eV": 4.9, "below_conduction_band_eV": 1.9}]}, "ground_state": {"method": "r²SCAN", "program": "our DFT code", "energy_above_hull_meV_per_atom": 0, "magnetic_order_without_4f_moments": "none"}, "notes_on_the_results": {"notes": ["VASP then ran DD-RSH-CAM on four of the defect's structures and on the perfect cell, with the atoms held. Those are the states that were stable in r²SCAN or might become so, and the hybrid hasn't tested any other charge. The valence-band top is the perfect cell's highest level, moved by r²SCAN's step from its k-point to the true top, and the gap of 6.8 eV is DD-RSH-CAM's by our DFT code. The 4f electrons of Tm are held in the core, so any band edge, level or trapping that they would bring is left out. DD-RSH-CAM's share of exact exchange falls from 100% at short range to 29% at long range, which is the inverse of the crystal's electronic permittivity, and is half way between at 0.3 Å.", "As the Fermi level rises through the gap, the defect's charge goes from +1 to −1. (+1/−1) lies 4.90 eV above the valence-band top and 1.90 eV below the conduction-band bottom. It takes more than one electron at once (negative U), and there the charge 0 lies 1.20 eV higher.", "Counting from the valence-band top, the study from r²SCAN's energies, in HSE06's gap of 5.2 eV, has (+1/−1) at 3.62 eV. That puts (+1/−1) 1.54 eV below HSE06's conduction-band bottom.", "At a charge of +1, it has 1 O at 0.97 Å. At a charge of −1, it has 1 Tm at 2.02 Å, 3 Rb at 2.30 Å and 3 O at 2.44 Å.", "Another form of this crystal is 2 meV per atom lower, so this one may be unstable to a distortion that this supercell can't hold."]}, "run_times": {"this_property": ["Our DFT code, r²SCAN DFPT permittivity and Born charges with their ground state (4 atoms, 196 k-points, 256-point k-mesh for the field's response in a reduced basis, 672-point k-mesh for the sum of the electric susceptibility): 91 s on 4 vCPUs (AMD EPYC).", "Our DFT code, RPA@r²SCAN dielectric matrix at one q-point with its ground state (4 atoms, 16 k-points, 587 empty bands, 150 eV screening cutoff): 7 s on 4 vCPUs (Intel Xeon).", "Our DFT code, DD-RSH-CAM single point (4 atoms, 100 k-points): 10 s on 16 vCPUs (Intel Xeon).", "Our DFT code, DD-RSH-CAM's screened stand-in single point with band energies (4 atoms, 100 k-points, bands at 1 k-point): 16 s on 16 vCPUs (Intel Xeon).", "Our DFT code, r²SCAN single point (4 atoms, 196 k-points): 5 s on 4 vCPUs (Intel Xeon).", "Our DFT code, HSE06 single point with band energies (4 atoms, 100 k-points, bands at 1 k-point): 30 s on 16 vCPUs (Intel Xeon).", "Our DFT code, r²SCAN single point with band energies (4 atoms, 432 k-points, bands at 4 k-points): 6 s on 4 vCPUs (Intel Xeon).", "Our DFT code, r²SCAN DFPT Γ-point phonons, permittivity and Born charges with their ground state (4 atoms, 196 k-points, 256-point k-mesh for the field's response in a reduced basis, 672-point k-mesh for the sum of the electric susceptibility): 2.7 min on 4 vCPUs (Intel Xeon).", "pydefect, finite-size charge corrections, 16 runs: 1 to 3 s each on 4 vCPUs, summing to 37 s.", "Its runs, timed or not, include those on the perfect crystal, and the semilocal search for the defect's structures."]}}